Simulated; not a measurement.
{"formula": "ZrNbO4F", "space_group": "P222_1", "property": "electric field gradients and quadrupole couplings", "method": {"name": "r²SCAN", "program": "dft", "known_error": "In our tests on 74 crystals, 83 quadrupole couplings of various elements lay typically 10% from the measured ones, and within 25% four times in five, though small ones can be far off."}, "notes": ["The gradients are for atoms at rest. Vzz is the tensor's principal value of largest size. A coupling is the size of eQVzz/h, for the isotope's tabulated quadrupole moment Q (Stone, IAEA, INDC(NDS)-0833, 2021). A site's number counts its element's sites in the structure's order.", "The remaining notes are on the crystal's structure and ground state.", "In a wide-gap oxide of Ti, V, Nb, Ta, Mo or W, the gap in r²SCAN is typically 0 to 15% below the measured edge of absorption, by our tests."], "caution": "Some of these results are doubtful; see the notes after them.", "values": {"sites": {"Zr": {"Vzz_1e21_V_per_m2": -9.81, "asymmetry": 0.55, "isotope": "91Zr", "quadrupole_coupling_size_MHz": 41.8, "highest_NQR_line_MHz": 11.9}, "Nb": {"Vzz_1e21_V_per_m2": -7.3, "asymmetry": 0.26, "Vzz_axis": "at 90° to its shortest bond (to O)", "isotope": "93Nb", "quadrupole_coupling_size_MHz": 56.5, "highest_NQR_line_MHz": 9.37}, "O1": {"Vzz_1e21_V_per_m2": 1.12, "asymmetry": 0.54, "isotope": "17O", "quadrupole_coupling_size_MHz": 0.69, "highest_NQR_line_MHz": 0.197}, "O2": {"Vzz_1e21_V_per_m2": -3.64, "asymmetry": 0.32, "isotope": "17O", "quadrupole_coupling_size_MHz": 2.25, "highest_NQR_line_MHz": 0.663}, "O3": {"Vzz_1e21_V_per_m2": -1.68, "asymmetry": 0.96, "isotope": "17O", "quadrupole_coupling_size_MHz": 1.04, "highest_NQR_line_MHz": 0.277}, "F": {"Vzz_1e21_V_per_m2": 7.25, "asymmetry": 0.15}}}, "structure": {"cell": {"a": 4.147, "b": 6.215, "c": 7.241}, "sites": [["Zr", "2c", 0, 0.4548, 0.25], ["Nb", "2a", 0.9051, 0, 0], ["O", "2a", 0.4809, 0, 0], ["O", "2c", 0, 0.1103, 0.25], ["O", "4e", 0.0151, 0.3097, 0.5554], ["F", "2d", 0.5, 0.4361, 0.25]], "relaxed_in": "r²SCAN", "starting_structure": "a calculated one, made by putting other elements into a structure from the Materials Project or the Crystallography Open Database and relaxing it with the learned potential PET-OMat"}, "ground_state": {"method": "r²SCAN", "program": "dft", "energy_above_hull_meV_per_atom": 37, "magnetic_order": "none"}, "notes_on_the_results": {"notes": ["By Löwdin's projections, Nb's d orbitals hold 3.03 electrons, and dxy + dx²−y² − (dxz + dyz)/2 − dz² is +0.09, with z along the axis of Vzz. These counts move charge from anions to cations, so they compare only between sites with like neighbours, and to about 0.03 electron. A positive imbalance makes Vzz more positive, but uneven p orbitals, which aren't counted, often outweigh it.", "Where the asymmetry is near 1, Vzz's sign and axis say little."]}, "run_times": {"this_property": ["r²SCAN single point with electric field gradients (14 atoms, 210 k-points): 21 s on 4 vCPUs (AMD EPYC).", "r²SCAN single point (14 atoms, 210 k-points): 25 s on 4 vCPUs (AMD EPYC).", "Together these used 3.1 vCPU-minutes."]}}